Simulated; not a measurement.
{"formula": "Mn2TiS4", "space_group": "C2/m", "property": "band gap and magnetic moments under pressure", "method": {"name": "r²SCAN, from cells of slightly less and more volume with the shape and atoms relaxed, at 0 K", "program": "dft", "known_error": "In our tests of r²SCAN on nine mostly stiff crystals without moments, the gap's dE/d ln V was on average 1.0 eV from the measured one and its dE/dP 7 meV per GPa, though a soft crystal's error per GPa can be many times that, and those tests say nothing of a magnet's slopes."}, "notes": ["The remaining notes are on the crystal's structure and ground state.", "r²SCAN can choose the wrong magnetic order, or give one to a crystal that really has none."], "caution": "Some of these results are doubtful; see the notes after them.", "values": {"gap_slope_with_pressure_meV_per_GPa": -29.9, "gap_slope_with_log_volume_eV": 2.08, "least_direct_gap_slope_with_log_volume_eV": 0.43, "log_moment_slope_with_log_volume": 0.3, "hydrostatic_bulk_modulus_GPa": 69.5}, "structure": {"cell": {"a": 12.641, "b": 3.553, "c": 6.261, "beta": 116.52}, "sites": [["Mn", "4i", 0.2742, 0, 0.3056], ["Ti", "2a", 0, 0, 0], ["S", "4i", 0.1132, 0, 0.4263], ["S", "4i", 0.3694, 0, 0.0261]], "relaxed_in": "r²SCAN", "starting_structure": "a calculated one from the Open Quantum Materials Database"}, "ground_state": {"method": "r²SCAN", "program": "dft", "energy_above_hull_meV_per_atom": 64, "band_gap_eV": 0.11, "magnetic_order": "antiferromagnetic"}, "notes_on_the_results": {"notes": ["With 1% less and more volume (steps of 0.01 in ln V), and the shape and atoms relaxed, in the same magnetic order, the pressure changes by +0.71 and −0.68 GPa, which is a bulk modulus of 69.5 GPa. Each 1% of volume changes a by 0.31%, b by 0.37% and c by 0.36%, and the angles too.", "The r²SCAN gap changes by −21 meV when squeezed and by +21 meV when stretched, so dE/d ln V is 2.08 eV and dE/dP is −29.9 meV per GPa.", "The least direct gap changes by −3 meV when squeezed and by +6 meV when stretched, so its dE/d ln V is 0.43 eV and its dE/dP is −6.2 meV per GPa. The two sides differ, so that slope is rough.", "The integral of the spin density's size, which is 1.31 μB per atom, changes by −0.31% when squeezed and by +0.29% when stretched, so d ln m/d ln V is 0.30.", "A slope of under 1 eV in the volume is within the method's error, so even its sign is unsure.", "The remaining notes are on the crystal's structure and ground state.", "Calculated moments can open a gap as narrow as this crystal's in one that is really a metal, as r²SCAN's do in TaSe₂, though a real gap may also be wider."]}, "run_times": {"this_property": ["r²SCAN relaxation in a fixed cell, 7 runs (7 atoms, 324 k-points, spin-polarised): from 14 s (1 step) to 46 s (5 steps) on 16 vCPUs (Intel Xeon), summing to 3.5 min.", "r²SCAN single point with band energies, 3 runs (7 atoms, 324 k-points, bands at 279 k-points, spin-polarised): 19 to 33 s each on 16 vCPUs (Intel Xeon), summing to 76 s.", "Together these used 77 vCPU-minutes."]}}